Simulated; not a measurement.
{"formula": "LaSbO2Se", "space_group": "Cmcm", "property": "spin–orbit splittings at the band edges", "method": {"name": "r²SCAN with spin–orbit coupling", "program": "dft", "known_error": "In our tests on 11 semiconductors with no atom heavier than tellurium, r²SCAN's split-off energies were typically 5% under the measured ones (in Carrier and Wei, arXiv:cond-mat/0403409), while its gaps are usually too narrow, and its spin splittings have had only one test against measurement (Sakano et al., arXiv:1205.3005)."}, "notes": ["The bands, and so the gap, were made self-consistent with spin–orbit coupling, with no atom moved.", "The crystal has an inversion, which with time reversal keeps every level twofold, so no band's spins are split.", "Coordinates of k are in the reciprocal axes of the conventional cell.", "The remaining notes are on the crystal's structure and ground state.", "The gap in r²SCAN is typically 20 to 30% too narrow, by our tests."], "structure": {"cell": {"a": 5.582, "b": 12.04, "c": 5.487}, "sites": [["La", "4c", 0, 0.1264, 0.25], ["Sb", "4c", 0, 0.4185, 0.25], ["O", "8e", 0.2689, 0, 0], ["Se", "4c", 0, 0.7541, 0.25]], "relaxed_in": "r²SCAN", "starting_structure": "a calculated one from the Alexandria database"}, "values": {"r²SCAN_gap_without_the_coupling_eV": 2.68, "r²SCAN_gap_with_the_coupling_eV": 2.63, "valence_top_at": "near k = (0.26, 0, 0)", "conduction_bottom_at": "zone-boundary point k = (0, 1, 0)", "valence_spin_splitting_meV": 0, "valence_spin_splitting_coefficient_α_eV_Å": 0, "conduction_spin_splitting_meV": 0, "conduction_spin_splitting_coefficient_α_eV_Å": 0}, "ground_state": {"method": "r²SCAN", "program": "dft", "energy_above_hull_meV_per_atom": 47, "magnetic_order": "none"}, "notes_on_the_results": {"notes": ["Without the coupling, neither edge is a threefold level that lies clear of the other bands, so no split-off energy is given."]}, "run_times": {"this_property": ["r²SCAN+SOC single point with band energies (10 atoms, 48 k-points, with a search for the band edges over many further k-points): 16 s on 16 vCPUs (AMD EPYC)."]}}